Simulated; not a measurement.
{"formula": "C12H8N2NaO8P", "space_group": "P-1", "property": "orbital make-up of the electronic states", "method": {"name": "r²SCAN+rVV10, with Löwdin's projections of the states", "program": "our DFT code", "known_error": "In our tests on 61 crystals, our DFT code and VASP agreed within 0.05 eV on a centre and 1 point on a share nine times in ten, but another choice of orbitals often changes a share by 10 to 60% of itself, and typically moves a centre by 0.1 eV, or by 0.3 for an early metal's d and 0.7 for a metal's p."}, "notes": ["Our DFT code projects the states on free atoms' orbitals, made orthogonal by Löwdin's method, and our own script averages over energy, so counts and shares are approximate.", "A shell's centre is the mean energy of the middle 80% of its filled states, over all its element's atoms, and its marks are the means around their 10% and 90% points. Its count includes its share of the bonds, so a formally empty shell has one too.", "What a shell has below the lowest energy that is counted, as in the 2s bands of N, O and F, is left out, so its count can be short.", "Energies are from the valence-band top, and states are counted down to −12 eV. A shell may have gaps between its marks, so its centre is a mean and needn't be a level. Weight in a distant band can pull a mark far out, and the centre too.", "The shares of the highest filled and the lowest empty state are means over any states that are degenerate with them. Those within 0.3 eV can differ, since a flatter band nearby can outweigh that state.", "The rest of the states lies in shells that aren't named, such as most elements' outer s, or in no orbital, as between the atoms. Most metals' empty p shells aren't projected on, so their neighbours' counts and shares take in part of that weight.", "The remaining notes are on the crystal's structure and ground state.", "The gap in r²SCAN+rVV10 is typically 20 to 30% too narrow, by our tests."], "structure": {"cell": {"a": 6.927, "b": 9.753, "c": 11.095, "alpha": 103.9, "beta": 106.55, "gamma": 106.21}, "sites": [["Na", "2i", 0.2433, 0.0916, 0.1086], ["C", "2i", 0.0061, 0.4217, 0.8445], ["C", "2i", 0.0171, 0.4305, 0.2994], ["C", "2i", 0.06, 0.5621, 0.8291], ["C", "2i", 0.1235, 0.7091, 0.267], ["C", "2i", 0.1454, 0.5633, 0.411], ["C", "2i", 0.1991, 0.7037, 0.3955], ["C", "2i", 0.252, 0.1558, 0.6024], ["C", "2i", 0.2847, 0.1022, 0.7099], ["C", "2i", 0.3407, 0.3093, 0.6249], ["C", "2i", 0.4098, 0.2028, 0.8414], ["C", "2i", 0.4626, 0.4089, 0.7563], ["C", "2i", 0.4977, 0.3564, 0.8636], ["P", "2i", 0.192, 0.8675, 0.7911], ["O", "2i", 0.0232, 0.7024, 0.6768], ["O", "2i", 0.0845, 0.9282, 0.8774], ["O", "2i", 0.1434, 0.8483, 0.1282], ["O", "2i", 0.1908, 0.9499, 0.6785], ["O", "2i", 0.2917, 0.9707, 0.3422], ["O", "2i", 0.3278, 0.3457, 0.1001], ["O", "2i", 0.4067, 0.8601, 0.851], ["O", "2i", 0.4626, 0.3833, 0.312], ["N", "2i", 0.1894, 0.8518, 0.2452], ["N", "2i", 0.4379, 0.4308, 0.2177], ["H", "2i", 0.062, 0.4107, 0.9419], ["H", "2i", 0.1567, 0.6651, 0.9155], ["H", "2i", 0.1606, 0.0756, 0.5015], ["H", "2i", 0.2063, 0.5546, 0.509], ["H", "2i", 0.3013, 0.807, 0.4806], ["H", "2i", 0.3187, 0.3511, 0.542], ["H", "2i", 0.4059, 0.5639, 0.0358], ["H", "2i", 0.4415, 0.1622, 0.925]], "relaxed_in": "r²SCAN+rVV10", "starting_structure": "a measured one from the Crystallography Open Database"}, "values": {"filled_shells": {"C 2p": {"electrons_per_atom": 2.8, "centre_eV": -4.56, "lower_mark_eV": -9.5, "upper_mark_eV": -0.6}, "P 3p": {"electrons_per_atom": 1.1, "centre_eV": -5.07, "lower_mark_eV": -9.4, "upper_mark_eV": -1.8}, "O 2p": {"electrons_per_atom": 4.6, "centre_eV": -3.19, "lower_mark_eV": -7.9, "upper_mark_eV": -0.8}, "N 2p": {"electrons_per_atom": 1.9, "centre_eV": -7.6, "lower_mark_eV": -8.6, "upper_mark_eV": -6.0}, "H 1s": {"electrons_per_atom": 0.7, "centre_eV": -5.57, "lower_mark_eV": -9.7, "upper_mark_eV": -2.8}}, "shares_within_0.3_eV_of_the_valence_band_top_percent": {"C 2p": 53, "O 2p": 45, "the rest": 1}, "shares_within_0.3_eV_of_the_conduction_band_bottom_percent": {"O 2p": 44, "N 2p": 27, "C 2p": 26, "the rest": 3}, "shares_of_the_highest_filled_state_percent": {"C 2p": 52, "O 2p": 46, "the rest": 1}, "shares_of_the_lowest_empty_state_percent": {"O 2p": 43, "C 2p": 28, "N 2p": 25, "H 1s": 1, "the rest": 3}}, "ground_state": {"method": "r²SCAN+rVV10", "program": "our DFT code", "energy_above_hull_meV_per_atom": 414, "magnetic_order": "none"}, "run_times": {"this_property": ["Our DFT code, r²SCAN+rVV10 single point with density of states (64 atoms, 36 k-points, 378-point k-mesh for the density of states): 3.8 min on 16 vCPUs (AMD EPYC)."]}}